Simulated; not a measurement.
{"formula": "CsCu2PtCl8", "space_group": "R-3", "property": "magnetic ground state among collinear orders", "method": {"name": "r²SCAN+U+rVV10 (U = 3 eV on Cu)", "program": "dft", "known_error": "It can choose the wrong order, or give one to a crystal that really has none, and on three antiferromagnets of divalent Cu in our tests, r²SCAN with a U made the strongest coupling 1.3 to 1.9 times the measured one. Its competing phases and elements may have used any of our builds. Put on one zero, their energies agreed within 0.13 meV per atom in nine of ten, but about one magnetic run in fifty ended in another state."}, "notes": ["The moments are spins alone, and a site's is that within a sphere whose radius is about 0.4 of its atom's shortest bond.", "A label such as Cl1 counts that element's sites, in the structure's order.", "The values with spin–orbit coupling rest on a further run, with no atom moved and the spins started along c. All the others leave it out."], "caution": "Some of these results are doubtful; see the notes after them.", "values": {"magnetic_order": "ferromagnetic", "kind_of_order_is_decided_in_this_method": false, "net_moment_μB_per_formula_unit": 1.0, "magnetisation_T": 0.04, "site_moments_μB": {"Cu": 0.31, "Pt": -0.04, "Cl1": 0.1}, "spin_polarisation_at_fermi_level_percent": -100, "whole_band_gap_of_the_insulating_spin_eV": 1.57, "with_spin_orbit": {"sizes_of_spin_moments_μB": {"Cu": 0.31}, "net_spin_moment_μB_per_formula_unit": 1.0}, "without_it_on_the_same_k_points": {"sizes_of_spin_moments_μB": {"Cu": 0.31}, "net_spin_moment_μB_per_formula_unit": 1.0}, "list_of_orders": [{"order": "parallel spins", "energy_meV_per_magnetic_atom": 0}, {"order": "spins opposed in none of the Cu–Cu pairs at 5.14 Å, none at 6.17 Å and all at 6.32 Å", "energy_meV_per_magnetic_atom": 0.7}, {"order": "spins opposed in 1/3 of the Cu–Cu pairs at 5.14 Å, 1/3 at 6.17 Å and 1/3 at 6.32 Å", "energy_meV_per_magnetic_atom": 8.5}, {"order": "spins opposed in 1/3 of the Cu–Cu pairs at 5.14 Å, 2/3 at 6.17 Å and 1/3 at 6.32 Å", "energy_meV_per_magnetic_atom": 11.3}, {"order": "spins opposed in all of the Cu–Cu pairs at 5.14 Å, none at 6.17 Å and none at 6.32 Å", "energy_meV_per_magnetic_atom": 26}]}, "structure": {"cell": {"a": 6.174, "c": 26.732}, "sites": [["Cs", "3a", 0, 0, 0], ["Cu", "6c", 0, 0, 0.2358], ["Pt", "3b", 0, 0, 0.5], ["Cl", "6c", 0, 0, 0.3177], ["Cl", "18f", 0.0245, 0.3207, 0.5507]], "relaxed_in": "r²SCAN+U+rVV10 (U = 3 eV on Cu)", "starting_structure": "a calculated one from the Alexandria database"}, "ground_state": {"method": "r²SCAN+U+rVV10", "program": "dft", "energy_above_hull_meV_per_atom": 92}, "notes_on_the_results": {"notes": ["By their coarse meshes of k-points, the list's energies can be several meV off.", "The polarisation is averaged over about 0.1 eV, and is negative since it favours the minority spin.", "The magnetic order is undecided, since the lowest states are too close to rank with confidence. One of them has opposed spins and no net moment, and the values are for another.", "This is the lowest state found from 20 collinear starts. The list's distances and energies, per Cu, are from rougher runs with fewer k-points, on the structure relaxed from parallel spins. With the full k-points, and relaxed only where that promised a gain, the best other state lies 0.8 meV per Cu higher. The list leaves out further states, from +14.3 up.", "The Cu ions lie on a symmetry axis and, by a rough count from the net moment, may have their d level partly filled. Uniform strains that split it led to no clearly lower state, but no run started from a Jahn–Teller distortion that alternates from ion to ion. So r²SCAN+U+rVV10 could have missed a gap that needs such a distortion, or an order of the orbitals or charges.", "The electrons with a U may settle in several states, and this is the lowest that a search found in this cell.", "The ground state's Fermi level lies about 0.1 eV below a gap of about 0.9 eV, with 1 hole between them for every 12 atoms. It is a half-metal, with its gap in the majority spin.", "The crystal comes out as a metal with its U, which suits insulators: a U favours moments, and an order of charges or orbitals that would open a gap can be missed."]}}